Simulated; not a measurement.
{"formula": "Ba4Cu3TiO9", "space_group": "Pm-3n", "property": "relaxed structure and formation energy", "method": {"name": "r²SCAN", "program": "dft", "known_error": "On oxides and halides in our tests, it missed measured formation enthalpies by 0.07 eV per atom and volumes by 1% on average. Its competing phases and elements may have used any of our builds. Put on one zero, their energies agreed within 0.13 meV per atom in nine of ten, but about one magnetic run in fifty ended in another state."}, "notes": ["A learned potential took the relaxation's first steps, and DFT finished it. No distortion of lower symmetry was looked for, except any that an order of spins or orbitals brings, so the crystal may be unstable against one.", "The hull is built from a list of measured and predicted phases of these elements, in the same method. Most of those were relaxed by a learned potential and then loosely by DFT, which in a few left the potential's cell as it was.", "In our tests the cohesive energies of 22 transition metals missed by 0.4 eV per atom on average, and a compound carries its elements' errors in proportion.", "A label such as O1 counts that element's sites, in the structure's order.", "The formation energy is relative to bcc Ba, fcc Cu, ω-Ti (lower in r²SCAN than its usual form) and O₂ molecules.", "Our list of phases has no other structure of this formula, so none was compared.", "The relaxed crystal is itself among the listed phases, one from the Materials Project.", "r²SCAN can choose the wrong magnetic order, or give one to a crystal that really has none."], "caution": "Some of these results are doubtful; see the notes after them.", "values": {"formation_energy_eV_per_atom": -2.298, "energy_above_hull_meV_per_atom": 23, "cohesive_energy_eV_per_atom": 5.24, "band_gap_eV": 0.71, "gap_is_direct": false, "least_direct_gap_eV": 0.77, "density_g_per_cm3": 6.33, "volume_Å3_per_atom": 14.37, "magnetic_order": "antiferromagnetic", "kind_of_order_is_decided_in_this_method": true, "net_moment_μB_per_formula_unit": 0.0, "dimensions_of_bonding": 3, "is_polar": false, "nearest_neighbours_Å": {"Cu–O": 1.94, "Ti–O": 2.0, "Ba–O": 2.78}, "neighbours": {"Ba": "9 O at 2.78 Å", "Cu": "4 O (2 at 1.94 and 2 at 1.97 Å) [CuO₄ square]", "Ti": "6 O at 2.00 Å [TiO₆ octahedron]", "O1": "2 Cu at 1.97 Å (180° apart) and 4 Ba at 2.78 Å", "O2": "1 Cu at 1.94 Å, 1 Ti at 2.00 Å (Cu–O–Ti 180°) and 4 Ba at 2.78 Å"}, "shortest_distances_of_other_pairs_Å": {"Ba–Cu": 3.41, "Ba–Ti": 3.41, "Ba–Ba": 3.94, "Cu–Cu": 3.94, "Cu–Ti": 3.94}, "lowest_mixture_of_other_formulas": [{"formula": "BaCuO2", "space_group": "Cmcm", "share_of_atoms": 0.471, "formation_energy_eV_per_atom": -1.864, "structure_is_from": "the Materials Project"}, {"formula": "Ba2TiO4", "space_group": "P2_1/c", "share_of_atoms": 0.412, "formation_energy_eV_per_atom": -3.286, "structure_is_from": "the Materials Project"}, {"formula": "CuO", "space_group": "C2/c", "share_of_atoms": 0.118, "formation_energy_eV_per_atom": -0.771, "structure_is_from": "the Materials Project"}], "energy_above_that_mixture_meV_per_atom": 23}, "structure": {"cell": {"a": 7.876}, "sites": [["Ba", "8e", 0.25, 0.25, 0.25], ["Cu", "6b", 0, 0.5, 0.5], ["Ti", "2a", 0, 0, 0], ["O", "6c", 0.25, 0, 0.5], ["O", "12f", 0.2538, 0, 0]], "relaxed_in": "r²SCAN", "before_relaxation": {"source": "a calculated one from the Materials Project", "space_group": "Pm-3n", "cell": {"a": 7.974}, "sites": [["Ba", "8e", 0.25, 0.25, 0.25], ["Cu", "6b", 0, 0.5, 0.5], ["Ti", "2a", 0, 0, 0], ["O", "6c", 0.25, 0, 0.5], ["O", "12f", 0.2536, 0, 0]]}}, "notes_on_the_results": {"notes": ["Through its 9 O, Ba shares faces with 6 Ba and 2 Ti, edges with 6 Cu, and corners with 9 Ba. Through its 4 O, Cu shares edges with 8 Ba, and corners with 2 Cu (Cu–O–Cu 180°) and 2 Ti. Through its 6 O, Ti shares faces with 8 Ba, and corners with 6 Cu.", "The band gap is indirect, from R to X. The least direct gap lies at M.", "Without a U, the gap in r²SCAN of a compound with moments on an open d shell can be several times too narrow."]}, "run_times": {"relaxation_and_ground_state": ["The learned potential PET-MAD, first guess at the structure, which DFT may not use (34 atoms): 11 s on 4 vCPUs (AMD EPYC).", "r²SCAN single point, 4 runs (34 atoms): from 21 s (54 k-points, light settings) to 30 s (3×3×3 k-mesh, spin-polarised) on 4 vCPUs (AMD EPYC), summing to 1.8 min.", "r²SCAN single point, 12 runs: from 11 s to 37 s (both of those: 34 atoms, 54 k-points, spin-polarised, light settings) on 16 vCPUs (AMD EPYC), summing to 3.8 min.", "r²SCAN relaxation, 5 runs (34 atoms): from 11 s (54 k-points, 2 steps) to 23 s (5×5×5 k-mesh, spin-polarised, 5 steps) on 16 vCPUs (AMD EPYC), summing to 72 s.", "r²SCAN single point (34 atoms, 54 k-points, spin-polarised, light settings): 53 s on 16 vCPUs (AMD EPYC).", "r²SCAN single point with band energies, 2 runs (34 atoms, 5×5×5 k-mesh, spin-polarised): 26 s (bands at 16 k-points) and 33 s (bands at 25 k-points) on 16 vCPUs (AMD EPYC).", "Together these used 1.9 vCPU-hours."]}}